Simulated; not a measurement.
{"molecule": "MoO2(acac)", "what": "The cross section and rate for the ionisation of (acetylacetonato)dioxomolybdenum by electrons, with its polarisability, in the gas", "formula": "C5H7MoO4", "ligands": {"acac": "acetylacetonato"}, "about": "Each species is calculated as one molecule in vacuum, in its lowest form found. Molecules are chosen to fill series, and some have never been made.", "series": ["The ions of MoO2X, in the gas", "The ions of MoOₙ(acac), in the gas", "The ions of MoO2(acac)ₙ, in the gas"], "method": {"structure": "The lowest form found of the neutral, a doublet, from starts that the learned potential OrbMol-v2 proposed. It was relaxed in ωB97X-D3(BJ), in PySCF.", "cross_section": "The binary-encounter-Bethe (BEB) model of Kim and Rudd (Phys. Rev. A 50, 3954), a formula with no fitted constant, on the binding and kinetic energies of Hartree–Fock orbitals from PySCF 2.15.1. Those are in def2-TZVP. The level with the largest share (92%) of the orbital that ωB97X-D3(BJ)'s ion lacks is moved to ωB97M-V's vertical ionisation energy, as is any that lies above that, and the others keep Hartree–Fock's energies, which are often too deep. The rates depend strongly on those levels, so they're rougher than the peak. It's the total over all the ions that a collision gives, but leaves out excitation followed by autoionisation. Orbitals of like energies are listed together. Atoms beyond Ne have that basis uncontracted, and SBKJC core potentials, after Huo and Kim (Chem. Phys. Lett. 319, 576). Ionisation from those cores is left out.", "on_G₀W₀'s_levels": "The same sum, on ωB97X-D3(BJ)'s orbitals in that basis, with their binding energies from PySCF's G₀W₀ (density-fitted, by analytic continuation), and with no level moved. Each estimates a band of the photoelectron spectrum, without spin–orbit coupling, though beyond about 20 eV a real band often breaks up into satellites. Levels that DFT puts deeper than 40 eV only keep DFT's energies, and are marked so. A level's make-up is Löwdin's, in the free atoms' orbitals. Each spin has levels of its own, which only roughly stand for the ion's multiplets.", "dipole_and_polarisability": "ωB97M-V without its VV10 term, in PySCF, with all electrons in x2c-TZVPPall and diffuse functions. The polarisability is the electronic part alone, from the dipole in small static fields."}, "checks_against_measurements": ["On 1 measured peak cross section of a transition metal's compound, BEB on Hartree–Fock's levels is off by 0.30 Å² (2.0%), but that is too few to judge. BEB on G₀W₀'s levels is off by 9.7%.", "The rates, and the cross sections away from the peak, aren't checked.", "On 23 measured first photoelectron bands of transition metals' compounds (mostly closed shells), G₀W₀ is off by a mean of 0.25 eV (2.6%) and at most 0.7 eV, which passes the limit of 5% that was set beforehand. Their deeper levels aren't checked.", "On 16 measured polarisabilities (of hydrides, halides, three metallocenes and OsO4), ωB97M-V is off by a mean of 0.31 Å³ (3.6%), which passes the limit of 6% that was set beforehand, as do its trends. It had no case like this one, so this counts as unchecked."], "vertical_ionisation_energy_eV": {"ωB97M-V": 7.79, "PBE0-D3(BJ)": 7.66, "r²SCAN-D4": 7.36, "B2GP-PLYP-D3(BJ)": 7.26}, "Hartree–Fock_orbitals_[binding_eV,kinetic_eV,electrons]": [[10.2, 62.6, 1, "moved to the ionisation energy"], [10.5, 37.5, 2], [11.3, 53.2, 1], [11.9, 63.3, 1], [12.4, 64.0, 1], [12.8, 61.6, 2], [13.3, 51.6, 1], [13.6, 61.5, 1], [13.7, 54.8, 2], [14.2, 55.9, 1], [14.6, 56.8, 2], [14.9, 57.2, 2], [15.4, 43.7, 2], [15.6, 56.9, 1], [15.7, 50.1, 1], [15.8, 32.7, 2], [15.8, 41.9, 2], [16.3, 30.3, 2], [16.6, 42.2, 2], [17.3, 35.0, 2], [17.6, 47.2, 2], [18.0, 36.0, 2], [19.4, 38.0, 2], [20.2, 49.8, 2], [21.5, 53.9, 2], [23.2, 48.0, 2], [27.1, 37.6, 2], [28.7, 40.8, 2], [30.2, 45.6, 2], [32.0, 82.6, 1], [32.8, 82.1, 2], [33.5, 81.9, 1], [38.8, 70.6, 4], [51.8, 50.7, 2], [54.3, 49.7, 3], [54.8, 50.4, 1], [83.8, 33.1, 1], [85.7, 32.9, 1], [307.8, 435.9, 10], [559.9, 794.5, 8]], "BEB_cross_section_Å²": {"8 eV": 0.0144, "10 eV": 0.167, "12 eV": 0.495, "15 eV": 1.53, "20 eV": 4.87, "30 eV": 10.9, "50 eV": 16.8, "70 eV": 18.7, "100 eV": 19.0, "200 eV": 16.1, "500 eV": 9.91, "1000 eV": 6.13}, "its_peak": {"eV": 90, "Å²": 19.1}, "BEB_rate_coefficient_for_Maxwellian_electrons_m³_per_s": {"kT = 2 eV": {"value": 3.3e-16, "with_the_methods'_highest_and_lowest_ionisation_energies": [3.3e-16, 4e-16]}, "kT = 3 eV": {"value": 2.6e-15, "with_the_methods'_highest_and_lowest_ionisation_energies": [2.6e-15, 2.9e-15]}, "kT = 5 eV": {"value": 1.8e-14, "with_the_methods'_highest_and_lowest_ionisation_energies": [1.8e-14, 1.9e-14]}, "kT = 10 eV": {"value": 1.1e-13, "with_the_methods'_highest_and_lowest_ionisation_energies": [1.1e-13, 1.1e-13]}}, "on_G₀W₀'s_levels": {"G₀W₀_levels_[binding_eV,kinetic_eV,electrons,make-up]": [[7.8, 60.9, 1, "58% Mo 4d, 32% O 2p"], [9.9, 43.8, 2, "60% C 2p, 36% O 2p"], [10.4, 65.5, 2, "96% O 2p"], [10.8, 62.2, 2, "83% O 2p"], [11.1, 64.7, 1, "85% O 2p"], [11.5, 64.4, 1, "80% O 2p"], [12.1, 55.8, 2, "60% O 2p, 20% C 2p"], [12.4, 56.7, 3, "67% O 2p"], [12.7, 58.9, 2, "58% O 2p"], [13.0, 57.3, 1, "55% O 2p"], [13.5, 55.2, 2, "60% O 2p, 29% Mo 4d"], [13.8, 45.8, 2, "48% O 2p, 24% C 2p"], [14.3, 40.5, 1, "35% C 2p, 32% O 2p"], [14.3, 42.2, 1, "34% O 2p, 31% C 2p"], [14.6, 34.6, 2, "55% C 2p, 32% H 1s"], [15.1, 43.6, 2, "48% C 2p, 21% H 1s"], [15.2, 30.3, 2, "56% C 2p, 34% H 1s"], [15.6, 45.7, 2, "52% C 2p, 34% O 2p"], [15.8, 33.9, 2, "52% C 2p, 24% O 2p"], [16.2, 34.2, 2, "56% C 2p, 29% O 2p"], [17.3, 36.4, 2, "52% C 2p"], [17.8, 50.6, 2, "42% O 2p, 39% C 2p"], [18.9, 54.9, 2, "46% O 2p"], [20.4, 48.4, 2, "34% C 2p, 28% C 2s"], [23.6, 38.6, 2, "43% C 2s, 31% C 2p"], [24.9, 41.9, 2, "48% C 2s, 22% C 2p"], [25.7, 46.8, 2, "54% C 2s, 22% C 2p"], [26.8, 85.1, 2, "83% O 2s"], [27.4, 82.4, 2, "81% O 2s"], [32.6, 71.0, 4, "57% O 2s"], [46.5, 50.3, 2, "96% Mo 4p", "DFT's"], [47.6, 49.7, 4, "94% Mo 4p", "DFT's"], [74.2, 33.1, 2, "96% Mo 4s", "DFT's"], [281.5, 435.5, 10, "99% C 1s", "DFT's"], [523.4, 793.8, 8, "100% O 1s", "DFT's"]], "BEB_cross_section_Å²": {"8 eV": 0.0164, "10 eV": 0.182, "12 eV": 0.799, "15 eV": 2.68, "20 eV": 7.24, "30 eV": 14.3, "50 eV": 20.7, "70 eV": 22.6, "100 eV": 22.6, "200 eV": 18.8, "500 eV": 11.5, "1000 eV": 7.05}, "its_peak": {"eV": 84, "Å²": 22.9}, "BEB_rate_coefficient_for_Maxwellian_electrons_m³_per_s": {"kT = 2 eV": 5.1e-16, "kT = 3 eV": 4e-15, "kT = 5 eV": 2.6e-14, "kT = 10 eV": 1.4e-13}, "agreement": "Its first level, at 7.77 eV, is within 1% of ωB97M-V's vertical ionisation energy. Its peak is 20% above that on Hartree–Fock's levels, and its rate at kT = 3 eV is 54% above theirs."}, "in_ωB97M-V": {"dipole_moment_D": 7.82, "mean_polarisability_Å³": 16.8}, "atoms_in_ωB97X-D3(BJ)_Å": "Mo 0.000 0.000 0.000; O -1.608 -0.469 0.213; O 0.350 1.650 0.070; C 2.933 -2.610 1.897; C 2.178 -1.978 0.763; O 1.292 -1.122 1.120; C 2.457 -2.331 -0.565; C 1.797 -1.787 -1.676; C 2.158 -2.220 -3.068; O 0.866 -0.908 -1.613; H 2.214 -3.102 2.570; H 3.677 -3.338 1.551; H 3.430 -1.816 2.476; H 3.233 -3.074 -0.744; H 2.956 -2.974 -3.080; H 2.473 -1.336 -3.644; H 1.258 -2.623 -3.558", "run_times": ["ωB97X-D3(BJ) relaxations of a neutral species, with its vibrations, and its single points in four functionals and with spin–orbit coupling, and its ions at that structure, its Hartree–Fock orbitals and its dipole in small fields, in PySCF (17 atoms): 2,683 s on 8 vCPUs (AMD EPYC).", "ωB97X-D3(BJ) single points of a neutral and its cation, with the neutral's Hartree–Fock orbitals and G0W0 levels, in PySCF (17 atoms): 575 s on 8 vCPUs (AMD EPYC)."]}